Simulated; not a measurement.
{"formula": "YAgSnTe3", "space_group": "P2_1/m", "property": "band gap under pressure", "method": {"name": "r²SCAN+rVV10, from cells of slightly less and more volume with the shape and atoms relaxed, at 0 K", "program": "dft", "known_error": "In our tests of r²SCAN on nine mostly stiff crystals without moments, the gap's dE/d ln V was on average 1.0 eV from the measured one and its dE/dP 7 meV per GPa, though a soft crystal's error per GPa can be many times that."}, "notes": ["The slopes leave out spin–orbit coupling, which can change them.", "The remaining notes are on the crystal's structure and ground state.", "r²SCAN+rVV10 puts Cu's and Ag's filled d levels too high, so such a compound's gap is typically 0.6 to 1.1 eV too narrow, and can close."], "caution": "Some of these results are doubtful; see the notes after them.", "structure": {"cell": {"a": 8.715, "b": 4.3, "c": 9.898, "beta": 104.08}, "sites": [["Ag", "2e", 0.0811, 0.25, 0.0834], ["Y", "2e", 0.6785, 0.25, 0.6722], ["Sn", "2e", 0.1981, 0.25, 0.7571], ["Te", "2e", 0.0847, 0.25, 0.3668], ["Te", "2e", 0.578, 0.25, 0.3481], ["Te", "2e", 0.7332, 0.25, 0.9905]], "relaxed_in": "r²SCAN+rVV10", "starting_structure": "a calculated one from the Alexandria database"}, "values": {"gap_slope_with_pressure_meV_per_GPa": -75.8, "gap_slope_with_log_volume_eV": 3.16, "least_direct_gap_slope_with_log_volume_eV": 2.3, "hydrostatic_bulk_modulus_GPa": 41.7}, "ground_state": {"method": "r²SCAN+rVV10", "program": "dft", "energy_above_hull_meV_per_atom": 48, "band_gap_eV": 1.0, "band_gap_with_spin_orbit_eV": 0.92, "magnetic_order": "none"}, "notes_on_the_results": {"notes": ["With 2% less and more volume (steps of 0.02 in ln V), and the shape and atoms relaxed, the pressure changes by +0.88 and −0.79 GPa, which is a bulk modulus of 41.7 GPa. Each 1% of volume changes a by 0.21%, b by 0.19% and c by 0.55%, and the angles too.", "The r²SCAN+rVV10 gap changes by −63 meV when squeezed and by +63 meV when stretched, so dE/d ln V is 3.16 eV and dE/dP is −75.8 meV per GPa.", "The least direct gap changes by −48 meV when squeezed and by +44 meV when stretched, so its dE/d ln V is 2.30 eV and its dE/dP is −55.2 meV per GPa.", "A small strain leads to a lower energy, so the structure may be unstable, and these results are for it with its symmetry kept."]}, "run_times": {"this_property": ["r²SCAN+rVV10 relaxation in a fixed cell, 9 runs (12 atoms, 120 k-points): from 17 s (3 steps) to 34 s (6 steps) on 16 vCPUs (AMD EPYC), summing to 3.5 min.", "r²SCAN+rVV10 single point with band energies, 3 runs (12 atoms, 30 k-points): from 8 s (bands at 38 k-points) to 10 s (bands at 49 k-points) on 16 vCPUs (AMD EPYC), summing to 27 s.", "Together these used 63 vCPU-minutes."]}}